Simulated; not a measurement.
{"formula": "Mg2SbH", "space_group": "P2_1/m", "property": "spin–orbit splittings at the band edges", "method": {"name": "r²SCAN with spin–orbit coupling", "program": "our DFT code", "known_error": "In our tests on 11 semiconductors with no atom heavier than tellurium, r²SCAN's split-off energies were typically 5% under the measured ones (in Carrier and Wei, arXiv:cond-mat/0403409), while its gaps are usually too narrow, and its spin splittings have had only one test against measurement (Sakano et al., arXiv:1205.3005)."}, "notes": ["The bands, and so the gap, were made self-consistent with spin–orbit coupling, with no atom moved.", "The crystal has an inversion, which with time reversal keeps every level twofold, so no band's spins are split.", "Coordinates of k are in the reciprocal axes of the conventional cell.", "The remaining notes are on the crystal's structure and ground state.", "The gap in r²SCAN is typically 20 to 30% too narrow, by our tests."], "structure": {"cell": {"a": 5.836, "b": 4.498, "c": 7.267, "beta": 109.02}, "sites": [["Mg", "2e", 0.1437, 0.25, 0.1723], ["Mg", "2e", 0.7441, 0.25, 0.422], ["Sb", "2e", 0.1418, 0.25, 0.7831], ["H", "2e", 0.4202, 0.25, 0.3821]], "relaxed_in": "r²SCAN", "starting_structure": "a calculated one from the Alexandria database"}, "values": {"r²SCAN_gap_without_the_coupling_eV": 2.08, "r²SCAN_gap_with_the_coupling_eV": 2.02, "valence_top_at": "Γ", "conduction_bottom_at": "near k = (0.18, 0.46, −0.56)", "valence_spin_splitting_meV": 0, "valence_spin_splitting_coefficient_α_eV_Å": 0, "conduction_spin_splitting_meV": 0, "conduction_spin_splitting_coefficient_α_eV_Å": 0}, "ground_state": {"method": "r²SCAN", "program": "our DFT code", "energy_above_hull_meV_per_atom": 58, "magnetic_order": "none"}, "repeats": [{"of": "a study of the band edges with spin–orbit coupling", "report": ["VASP calculated the crystal again in r²SCAN with spin–orbit coupling, self-consistently and with no atom moved. VASP's levels were taken at the k-points of our DFT code's edges. The bands without the coupling are our DFT code's.", "Band gap with the coupling: 2.01 eV, indirect, from Γ to a point near k = (0.18, 0.46, −0.56). Here k is in the reciprocal axes of the conventional cell.", "Without the coupling, neither edge is a threefold level that lies clear of the other bands, so no split-off energy is given.", "The crystal has an inversion, which with time reversal keeps every level twofold, so no band's spins are split."]}], "notes_on_the_results": {"notes": ["Without the coupling, neither edge is a threefold level that lies clear of the other bands, so no split-off energy is given.", "The remaining notes are on the crystal's structure and ground state.", "The crystal's relaxation began in space group P2_1 with 8 atoms in the primitive cell, and ended within 0.03 Å of the higher symmetry of space group P2_1/m."]}, "run_times": {"this_property": ["Our DFT code, r²SCAN+SOC single point with band energies (8 atoms, 54 k-points, with a search for the band edges over many further k-points): 9 s on 16 vCPUs (Intel Xeon)."]}}